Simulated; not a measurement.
{"formula": "NiCu9Au2", "space_group": "P-1", "property": "electric field gradients and quadrupole couplings", "method": {"name": "r²SCAN", "program": "dft", "known_error": "These runs use's own PAW data, which differ from the ground state's."}, "notes": ["The gradients are for atoms at rest. Vzz is the tensor's principal value of largest size. A coupling is the size of eQVzz/h, for the isotope's tabulated quadrupole moment Q (Stone, IAEA, INDC(NDS)-0833, 2021). A site's number counts its element's sites in the structure's order.", "Spin–orbit coupling is left out, which can move the gradients at and beside Au. In our tests it moved some heavy elements' by next to nothing, and Bi's in Bi₂Se₃ by over half."], "caution": "Some of these results are doubtful; see the notes after them.", "values": {"sites": {"Ni": {"Vzz_1e21_V_per_m2": null}, "Cu1": {"Vzz_1e21_V_per_m2": -2.37, "asymmetry": 0.71, "isotope": "63Cu", "quadrupole_coupling_size_MHz": 12.6, "highest_NQR_line_MHz": 6.81}, "Cu2": {"Vzz_1e21_V_per_m2": -1.21, "asymmetry": 0.62, "isotope": "63Cu", "quadrupole_coupling_size_MHz": 6.43, "highest_NQR_line_MHz": 3.41}, "Cu3": {"Vzz_1e21_V_per_m2": -0.72, "asymmetry": 0.44, "isotope": "63Cu", "quadrupole_coupling_size_MHz": 3.81, "highest_NQR_line_MHz": 1.96}, "Cu4": {"Vzz_1e21_V_per_m2": null}, "Cu5": {"Vzz_1e21_V_per_m2": -1.01, "asymmetry": 0.92, "isotope": "63Cu", "quadrupole_coupling_size_MHz": 5.38, "highest_NQR_line_MHz": 3.05}, "Au": {"Vzz_1e21_V_per_m2": 7.36, "asymmetry": 0.18, "Vzz_axis": "at 87° to its shortest bond (to Cu)", "isotope": "197Au", "quadrupole_coupling_size_MHz": 97.4, "highest_NQR_line_MHz": 49.0}}}, "structure": {"cell": {"a": 4.445, "b": 5.904, "c": 6.362, "alpha": 68.25, "beta": 88.24, "gamma": 74.72}, "sites": [["Ni", "1a", 0, 0, 0], ["Cu", "1h", 0.5, 0.5, 0.5], ["Cu", "2i", 0.0873, 0.2364, 0.5887], ["Cu", "2i", 0.2396, 0.7689, 0.7398], ["Cu", "2i", 0.3366, 0.9924, 0.3349], ["Cu", "2i", 0.4188, 0.2329, 0.9175], ["Au", "2i", 0.1779, 0.5003, 0.1735]], "relaxed_in": "r²SCAN", "starting_structure": "a calculated one from the Alexandria database"}, "ground_state": {"method": "r²SCAN", "program": "dft", "energy_above_hull_meV_per_atom": 28, "magnetic_order": "none"}, "notes_on_the_results": {"notes": ["In 10²¹ V/m², Vzz comes out as +0.45 (asymmetry 0.34) at Ni and −0.37 (asymmetry 0.31) at Cu4. That isn't given as a value, since it changes much with the k-points.", "By Löwdin's projections in the DFT code, Au's d orbitals hold 9.73 electrons, and dxy + dx²−y² − (dxz + dyz)/2 − dz² is −0.01, with z along the axis of Vzz. These counts move charge from anions to cations, so they compare only between sites with like neighbours, and to about 0.03 electron. A positive imbalance makes Vzz more positive, but uneven p orbitals, which aren't counted, often outweigh it.", "The gradient at Au is less sure than the known error says. Those of linear gold(I) were 11 to 38% too small, and those of square-planar gold(III) up to 1.9 mm/s off, most of all where the measured one is near zero.", "At Cu1, Cu2, Cu3 and Cu5, a coarser mesh of k-points may change the gradient by up to a quarter, or by 0.04 × 10²¹ V/m² where it is small.", "Where the asymmetry is near 1, Vzz's sign and axis say little."]}, "run_times": {"this_property": ["r²SCAN single point with electric field gradients (12 atoms, 1,260 k-points): 2.1 min on 16 vCPUs (Intel Xeon).", "r²SCAN single point with electric field gradients on a coarser k-mesh as a check (12 atoms, 616 k-points): 59 s on 16 vCPUs (Intel Xeon).", "r²SCAN single point (12 atoms, 616 k-points): 77 s on 16 vCPUs (Intel Xeon).", "Together these used 69 vCPU-minutes."]}}